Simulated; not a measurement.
{"formula": "Ba2TiS4", "space_group": "P2_1/c", "property": "effective masses", "method": {"name": "r²SCAN+rVV10 without spin–orbit coupling or phonons, as the bare bands' conductivity masses, averaged over each edge's carriers at 300 K", "program": "The DFT code and BoltzTraP2 26.3.1", "known_error": "We have no test on bands as narrow as its holes', whose masses depend strongly on the functional, and whose real carriers often hop as small polarons, while in our tests the electrons' masses of 12 semiconductors were 8% off HSE06's."}, "notes": ["A carrier's mass is the harmonic mean over directions.", "The distance to the next band is the least at one k-point, among the states within 0.1 eV of the edge.", "Spin–orbit coupling splits a degenerate valence top, and can make the holes' density-of-states mass lighter.", "Coordinates of k are in the reciprocal axes of the conventional cell.", "The remaining notes are on the crystal's structure and ground state.", "The gap in r²SCAN+rVV10 is typically 20 to 30% too narrow, by our tests."], "caution": "Some of these results are doubtful; see the notes after them.", "values": {"electron_mass_mₑ": 2.4, "electron_masses_by_direction_mₑ": {"at 10° from [101]": 1.4, "at 11° from [10−1]": 3.0, "along b": 4.8}, "electron_density_of_states_mass_mₑ": 3.0, "effective_density_of_conduction_states_at_300_K_per_cm3": 1.3e+20, "conduction_bottom_at": "Γ", "distance_to_the_next_conduction_band_eV": 0.0, "hole_mass_mₑ": 3.0, "hole_masses_by_direction_mₑ": {"along b": 1.9, "at 2° from a": 2.4, "at 2° from the normal to the ab plane": 37}, "hole_density_of_states_mass_mₑ": 7.5, "effective_density_of_valence_states_at_300_K_per_cm3": 5.2e+20, "valence_top_at": "zone-boundary point k = (0, 0.5, 0.5)", "distance_to_the_next_valence_band_eV": 0.0}, "structure": {"cell": {"a": 8.435, "b": 8.291, "c": 11.982, "beta": 113.19}, "sites": [["Ba", "4e", 0.0426, 0.2106, 0.3517], ["Ba", "4e", 0.4212, 0.1273, 0.1645], ["Ti", "4e", 0.2949, 0.692, 0.9898], ["S", "4e", 0.0934, 0.6152, 0.4375], ["S", "4e", 0.2413, 0.0037, 0.604], ["S", "4e", 0.2769, 0.5969, 0.8104], ["S", "4e", 0.4433, 0.1946, 0.9077]], "relaxed_in": "r²SCAN+rVV10", "starting_structure": "a calculated one from the Open Quantum Materials Database"}, "ground_state": {"method": "r²SCAN+rVV10", "program": "dft", "energy_above_hull_meV_per_atom": 13, "magnetic_order": "none"}, "notes_on_the_results": {"notes": ["Two bands meet at the valence top, to within 5 meV.", "HSE06 puts the conduction bottom near k = (0, 0.4, 0), so the electrons' masses may differ from these.", "HSE06 puts the valence top near k = (0, 0.4, 0), so the holes' masses may differ from these.", "The remaining notes are on the crystal's structure and ground state.", "The crystal lies 13 meV per atom above another structure of this formula, a measured one (COD 1530516) in space group Pnma."]}, "run_times": {"this_property": ["r²SCAN+rVV10 single point with band energies, 6 runs (28 atoms, 12 k-points): from 20 s (bands at 26 k-points) to 97 s (bands at 320 k-points) on 16 vCPUs, summing to 6.2 min.", "r²SCAN+rVV10 single point with band energies (28 atoms, 12 k-points, bands at 1 k-point): 40 s on 4 vCPUs (Intel Xeon).", "BoltzTraP2, band interpolation and Boltzmann transport (28 atoms, 15 bands, 487 irreducible k-points): 15 s on 4 vCPUs (AMD EPYC).", "Together these used 1.7 vCPU-hours."]}}